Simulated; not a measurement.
{"title": "Selective deposition: binding and first reactions of RuCp₂ [bis(cyclopentadienyl)ruthenium] on α-cristobalite SiO₂(101) with 4.9 Si–H per nm²", "notation": "A star marks what is bound to the surface. Cp is cyclopentadienyl.", "series": [{"series": "Selective deposition: RuCp₂ [bis(cyclopentadienyl)ruthenium] on each surface", "what_changes": "the surface"}, {"series": "Selective deposition: each precursor on α-cristobalite SiO₂(101) with 4.9 Si–H per nm²", "what_changes": "the precursor"}], "method": {"slab": "The slab was cut from the bulk crystal, with two sheets of tetrahedra. Its lowest layers are held at the bulk's places, and their cut bonds are capped with H. Its top was annealed with the learned potential PET-MAD-S 1.6, and r²SCAN+rVV10 then chose among several forms. For this record DFT relaxed all but the 40 held atoms of the slab's 104 (Si₃₂H₁₆O₅₆), in a periodic cell of 12.86 by 12.86 Å at 99° (1.63 nm²) that is 27.5 Å high.", "dft": "Plane-wave PAW DFT, with a cutoff of 540 eV (around which the plane waves fade out), the Γ point alone, Gaussian smearing of 0.01 eV and a dipole correction. Each gas is one molecule in a box, at the same cutoff. Structures were converged on r²SCAN+rVV10's own forces, to 0.03 eV/Å unless a doubt says otherwise, by our optimiser, in which a learned potential only chooses the next point. Each energy is then a single point with a search for lower electronic states, magnetic ones included. The values in HSE06-D3(BJ), optB88-vdW, rev-vdW-DF2 and ωB97M-V are such single points on r²SCAN+rVV10's structures, and not those methods' own minima or saddles.", "search_for_poses": "Poses of the whole molecule were proposed by the learned potential PET-MAD-S 1.6.0 and another learned potential, from 240 starts and by brief heating. DFT relaxed 6 of the lowest. The bound state is the lowest that stayed whole, of those and of the reactions' own starts, and a lower one may exist.", "search_for_reactions": "The sorts of reaction were chosen by rule, from the molecule's groups and the face's sites. Each was searched with the potential PET-MAD (PET-MAD-S 1.6, learned from r²SCAN without spin), with D3(BJ) added, from many docked starts at a few sites of each kind and from the lowest poses, by climbing from half-made bonds and by driving them. A second search with a learned potential proposed further paths. DFT followed the likeliest paths of the likeliest sorts, going by their tops and by how firmly their products are held. A product is its own path's, and a lower one may lie at another site. A saddle has a negative curvature in DFT, and was followed down on both sides. No barrier was searched for between the gas, the bound state and a path's own start. A lower path, or another reaction altogether, may exist.", "warnings": "The optimiser's points go through the program's interface for dynamics, which can warn of a trajectory's energy whenever the search jumps to an unrelated structure. A real change of electronic state at a given structure shows against its single point, and is then listed as a doubt.", "states": "All of these are r²SCAN+rVV10's, unless a key names another method. An atom's number is its place in the cell, and a bonded neighbour is any atom within about 1.3 times the sum of the covalent radii, which at a saddle can be a mere contact. Energies count from the surface before the step, with any arriving gas far away. An imaginary wavenumber is from DFT's curvature along a direction that the optimiser's model gave, so its size is a lower limit. A slab's gap and edges are those of the whole thin slab at its k-points, surface states and underside included, so they aren't the material's own. Where a molecule has no bound empty level, its LUMO is a state of its box. The dipole is the whole cell's, and is positive where its positive end is on top. Lists of vibrations hold the other atoms still, and so can give a smaller imaginary one. Positions are those of the molecule and the atoms that hold it, with the vacuum along +z."}, "known_errors": ["This method's transition states missed our check against measurements: r²SCAN+rVV10 put 18 of 19, mostly of small molecules on silicon and metals, lower against the gas than experiments do, and was off by 0.38 eV on average (76% of their mean size, or 3.7 decades in a rate at 250 °C), and rev-vdW-DF2 by 0.30 eV (59%). A second check judged r²SCAN+rVV10's mean errors by pass marks that we fixed beforehand. Its measurements are mostly of small molecules, and its desorptions mostly of weakly bound ones, near 200 K. The 55 free-energy barriers to desorption from metals were 22% off, mostly too high, which passes, but is no better than guessing one value for all (rev-vdW-DF2 was 30% off, mostly too low, and misses). Without Au and Ag r²SCAN+rVV10's error is 32%, which would miss. The 31 on bare oxides and graphite were 18% off, which passes (rev-vdW-DF2 was 29% off, and misses). The 20 prefactors of desorption were 1.5 decades off, mostly too high, which only just passes, but is no better than guessing one value for all. The 16 free-energy barriers to a first reaction on metals were 26% off, mostly too low, which misses (rev-vdW-DF2 was 26% off, mostly too low, and misses). The 14 free-energy barriers to a layer's decomposition on metals were 51% off, mostly too high, which misses, and is no better than guessing one value for all (rev-vdW-DF2 was 50% off, and misses). The worst was four times too high, in a perfect layer that left its fragments no free site, and 3 more layers gave no value. The 10 chances that a precursor reacts at a collision were 4.2 decades off, too high in 8, which misses, and is no better than guessing one value for all (rev-vdW-DF2 was 4.0 decades off, too high in 8, and misses). About half of those references are our estimates from the dose that saturates a face, whereas the calculation is for its best site. The 12 chances that H₂ or CH₄ reacts at a collision with a metal were 1.6 decades off, too high in 12, which passes (rev-vdW-DF2 was 1.0 decades off, too high in 10, and passes). The 43 full layers' densities were 27% off, which misses. On metals the outcome was right for 42 of 43 molecules that react on heating, and 18 of 27 that leave whole, which misses. Another 5 of its slowest cases hadn't ended. No rate was checked for a precursor of Mo, Ru or Hf, on a native oxide, or for any precursor on a layer.", "In r²SCAN+rVV10, 39 bound states moved by 0.02 eV on average (1% of the binding), and by 0.2 eV at most. The tops of 34 fastest reactions moved by 0.11 eV (11% of the barrier): four were lower by 0.1 to 0.5 eV, and three were higher, the worst by 0.8 and 1.2 eV. Once a slower reaction's top fell by 0.5 eV, which made it the fastest. Both searches share their potentials and their rules for sites, so they can miss the same path.", "Outside the rates, energies are electronic ones, extrapolated to no smearing, with no zero-point, thermal or entropy terms and no spin–orbit coupling. They hold for this slab and coverage, and the slab's size wasn't varied for this case.", "The face is one ideal slab, without steps, defects or impurities other than any that its description names, and it carries one such molecule in each cell.", "These are calculated steps on ideal slabs, and no forecast of whether or where a film grows, even where the methods agree. A rule that we built on such steps called 22 of 50 published cases of selective deposition rightly (44%), where always saying “no selectivity” gets 25."], "binding": {"value": {"quantity": "adsorption energy, which is negative where it binds. With its sign turned it's the barrier to desorption, if none lies in the way of adsorption", "eV": {"r²SCAN+rVV10": -0.48, "HSE06-D3(BJ)": -0.58, "optB88-vdW": -0.6, "rev-vdW-DF2": -0.42, "ωB97M-V": -0.56}, "agreement": "The slab's 5 methods with dispersion agree on the sign, and span 0.18 eV, or 38% of r²SCAN+rVV10's value."}, "relaxed_poses_above_the_lowest_in_r²SCAN+rVV10_eV": "0.00, 0.00, 0.00, 0.02, 0.03, 1.16 (it reacted). These are the relaxations' own energies, before any search for a lower magnetic state.", "held_by": "no bond or hydrogen bond, going by distances", "shortest_distances_Å": {"its H to the face's Si": 3.06}, "states": {"the surface alone": {"bonded_neighbours_Å": {"Si73": "H97 1.47, O71 1.62, O68 1.62, O49 1.62", "Si82": "H102 1.47, O86 1.62, O80 1.62, O58 1.62"}, "bader_charges_e": {"Si73": 3.24, "Si82": 3.24}, "gap_eV": {"r²SCAN+rVV10": 7.39, "HSE06-D3(BJ)": 8.55}, "band_edges_from_the_vacuum_eV": {"r²SCAN+rVV10": {"highest_filled": -8.14, "lowest_empty": -0.74}, "HSE06-D3(BJ)": {"highest_filled": -8.93, "lowest_empty": -0.38}}, "dipole_e_Å": 0.07}, "the free molecule": {"bonded_neighbours_Å": {"Ru105": "10 C at 2.18 to 2.18", "C109": "H114 1.08, C108 1.43, C110 1.43, Ru105 2.18", "H114": "C109 1.08"}, "bader_charges_e": {"Ru105": 0.66, "C109": -0.11, "H114": 0.04}, "homo_lumo_gap_eV": {"r²SCAN+rVV10": 4.29, "HSE06-D3(BJ)": 5.16}}, "the bound molecule": {"bonded_neighbours_Å": {"Si73": "H97 1.47, O71 1.62, O68 1.62, O49 1.62", "Si82": "H102 1.47, O86 1.62, O80 1.62, O58 1.62", "Ru105": "10 C at 2.17 to 2.18", "C109": "H114 1.08, C110 1.43, C108 1.43, Ru105 2.17", "H114": "C109 1.08"}, "bader_charges_e": {"Si73": 3.23, "Si82": 3.24, "Ru105": 0.67, "C109": -0.13, "H114": 0.06, "sum over the atoms from the gas": 0.0}, "gap_eV": {"r²SCAN+rVV10": 4.12, "HSE06-D3(BJ)": 5.07}, "dipole_e_Å": 0.12}}, "vibrations": {"method": "r²SCAN+rVV10, harmonic, with imaginary wavenumbers written as negative", "moving_atoms": "C10H10Ru", "zero_point_energy_less_the_reactants_eV": 0.03, "wavenumbers_per_cm": [3250, 3237, 3233, 3227, 3227, 3226, 3218, 3212, 3212, 3211, 1433, 1433, 1433, 1430, 1385, 1384, 1364, 1363, 1272, 1271, 1122, 1119, 1072, 1071, 1062, 1061, 1020, 1017, 1008, 1005, 907, 898, 887, 887, 855, 850, 849, 848, 830, 821, 820, 816, 809, 807, 609, 605, 600, 598, 460, 456, 397, 391, 381, 332, 157, 152, 88, 58, 52, 37, 32, 20, 16]}, "positions_Å": "O49 5.65 8.43 11.30; O58 3.65 1.51 11.73; O68 3.53 6.97 11.88; O71 5.92 5.99 12.27; Si73 5.03 7.35 12.34; O80 2.18 3.55 12.40; Si82 3.49 2.70 12.83; O86 4.79 3.66 12.83; H97 5.07 7.90 13.70; H102 3.32 2.15 14.17; Ru105 2.48 4.81 16.74; C106 4.37 5.84 17.07; C107 3.31 6.80 17.07; C108 2.68 6.75 15.79; C109 3.35 5.77 15.00; C110 4.40 5.21 15.79; H111 5.04 5.64 17.90; H112 3.03 7.44 17.89; H113 1.84 7.36 15.46; H114 3.11 5.50 13.98; H115 5.09 4.44 15.47; C116 2.08 3.29 18.25; C117 2.10 2.67 16.97; C118 1.06 3.26 16.18; C119 0.39 4.23 16.98; C120 1.02 4.26 18.26; H121 2.74 3.07 19.07; H122 2.78 1.90 16.64; H123 0.82 3.01 15.16; H124 -0.44 4.85 16.68; H125 0.75 4.89 19.10"}, "reactions": [{"sort": "exchange of its C₅H₅ with the face's Si–H", "equation": "Si–H* + RuCp₂ → Si–Ru(C₅H₅)* + CpH", "reacting_bonds": {"where_the_path's_search_began": "at a SiH bonded to three O, with that group's own hydrogen", "bonds_to_form": ["H100–C109", "Ru105–Si76"], "bonds_to_break": ["Si76–H100"], "bonds_free_to_break_or_stay": ["Ru105–C106", "Ru105–C107", "Ru105–C108", "Ru105–C109", "Ru105–C110"]}, "outcome": "Two saddles were found on the path. DFT relaxed another start at this site to a minimum with the by-product still adsorbed, and that gives the products on the surface. No way to it was joined.", "values": [{"quantity": "barrier, from the bound molecule to the highest saddle", "eV": {"r²SCAN+rVV10": 2.42, "HSE06-D3(BJ)": 2.5, "optB88-vdW": 2.25, "rev-vdW-DF2": 2.32, "ωB97M-V": 2.73}, "agreement": "The slab's 5 methods with dispersion span 0.48 eV, or 20% of r²SCAN+rVV10's value."}, {"quantity": "energy of the highest saddle, from the reactants apart", "eV": {"r²SCAN+rVV10": 1.94, "HSE06-D3(BJ)": 1.92, "optB88-vdW": 1.65, "rev-vdW-DF2": 1.9, "ωB97M-V": 2.18}, "agreement": "The slab's 5 methods with dispersion agree on the sign, and span 0.53 eV, or 27% of r²SCAN+rVV10's value."}, {"quantity": "reaction energy with all the products on the surface, from the reactants apart", "eV": {"r²SCAN+rVV10": 1.33, "HSE06-D3(BJ)": 1.35, "optB88-vdW": 1.14, "rev-vdW-DF2": 1.38, "ωB97M-V": 1.43}, "agreement": "The slab's 5 methods with dispersion agree on the sign, and span 0.29 eV, or 22% of r²SCAN+rVV10's value."}, {"quantity": "reaction energy with the by-product in the gas, from the reactants apart", "eV": {"r²SCAN+rVV10": 2.45, "HSE06-D3(BJ)": 2.4, "optB88-vdW": 2.21, "rev-vdW-DF2": 2.39, "ωB97M-V": 2.34}, "agreement": "The slab's 5 methods with dispersion agree on the sign, and span 0.24 eV, or 10% of r²SCAN+rVV10's value."}, {"quantity": "desorption energy of the by-product, which includes the surface's relaxation afterwards, with no barrier searched for", "eV": {"r²SCAN+rVV10": 1.12, "HSE06-D3(BJ)": 1.05, "optB88-vdW": 1.07, "rev-vdW-DF2": 1.01, "ωB97M-V": 0.9}, "agreement": "The slab's 5 methods with dispersion agree on the sign, and span 0.22 eV, or 20% of r²SCAN+rVV10's value."}], "states": [{"state": "the path's start", "is": "a minimum", "energy_eV": -0.38, "lengths_Å": {"H100–C109": 2.92, "Ru105–Si76": 4.6, "Si76–H100": 1.47, "Ru105–C106": 2.18, "Ru105–C107": 2.18, "Ru105–C108": 2.18, "Ru105–C109": 2.19, "Ru105–C110": 2.18}, "bonded_neighbours_Å": {"Si76": "H100 1.47, O70 1.62, O65 1.62, O52 1.62", "H100": "Si76 1.47", "Ru105": "10 C at 2.18 to 2.19", "C106": "H111 1.08, C110 1.43, C107 1.43, Ru105 2.18", "C107": "H112 1.08, C106 1.43, C108 1.43, Ru105 2.18", "C108": "H113 1.08, C109 1.43, C107 1.43, Ru105 2.18", "C109": "H114 1.08, C110 1.43, C108 1.43, Ru105 2.19", "C110": "H115 1.08, C109 1.43, C106 1.43, Ru105 2.18"}, "bader_charges_e": {"Si76": 3.23, "H100": -0.7, "Ru105": 0.66, "C106": -0.11, "C107": -0.11, "C108": -0.12, "C109": -0.11, "C110": -0.11, "sum over the atoms from the gas": 0.0}, "gap_eV": {"r²SCAN+rVV10": 4.07, "HSE06-D3(BJ)": 5.08}, "dipole_e_Å": 0.11}, {"state": "saddle 1", "is": "a saddle", "energy_eV": 1.94, "lengths_Å": {"H100–C109": 2.73, "Ru105–Si76": 3.48, "Si76–H100": 1.5, "Ru105–C106": 2.87, "Ru105–C107": 2.85, "Ru105–C108": 2.4, "Ru105–C109": 2.22, "Ru105–C110": 2.4}, "angles_deg": {"Si76–H100–C109": 133, "Ru105–C109–H100": 49, "H100–Si76–Ru105": 19, "C106–Ru105–Si76": 136, "C107–Ru105–Si76": 124, "C108–Ru105–Si76": 94, "C109–Ru105–Si76": 84, "C110–Ru105–Si76": 112}, "imaginary_wavenumber_per_cm": 152, "bonded_neighbours_Å": {"Si76": "H100 1.50, O65 1.62, O70 1.62, O52 1.62", "H100": "Si76 1.50", "Ru105": "8 C at 2.08 to 2.40", "C106": "H111 1.08, C107 1.37, C110 1.45", "C107": "H112 1.08, C106 1.37, C108 1.45", "C108": "H113 1.08, C109 1.42, C107 1.45, Ru105 2.40", "C109": "H114 1.08, C110 1.42, C108 1.42, Ru105 2.22", "C110": "H115 1.08, C109 1.42, C106 1.45, Ru105 2.40"}, "bader_charges_e": {"Si76": 3.21, "H100": -0.7, "Ru105": 0.65, "C106": -0.05, "C107": -0.05, "C108": -0.17, "C109": -0.17, "C110": -0.15}, "gap_eV": {"r²SCAN+rVV10": 1.63, "HSE06-D3(BJ)": 2.65}, "dipole_e_Å": 0.04}, {"state": "intermediate 1", "is": "a minimum", "energy_eV": 0.67, "lengths_Å": {"H100–C109": 2.51, "Ru105–Si76": 2.38, "Si76–H100": 2.22, "Ru105–C106": 2.91, "Ru105–C107": 2.91, "Ru105–C108": 2.31, "Ru105–C109": 2.13, "Ru105–C110": 2.29}, "other_bonds_since_the_reactants": "H100–Ru105 formed"}, {"state": "saddle 2", "is": "a saddle", "energy_eV": 1.83, "lengths_Å": {"H100–C109": 1.41, "Ru105–Si76": 2.35, "Si76–H100": 2.52, "Ru105–C106": 3.56, "Ru105–C107": 3.19, "Ru105–C108": 2.31, "Ru105–C109": 2.21, "Ru105–C110": 3.06}, "angles_deg": {"Si76–H100–C109": 125, "Ru105–C109–H100": 49, "H100–Si76–Ru105": 40, "C106–Ru105–Si76": 138, "C107–Ru105–Si76": 127, "C108–Ru105–Si76": 104, "C109–Ru105–Si76": 101, "C110–Ru105–Si76": 126}, "imaginary_wavenumber_per_cm": 683, "bonded_neighbours_Å": {"Si76": "O52 1.66, O70 1.66, O65 1.67, Ru105 2.35", "H100": "Ru105 1.67", "Ru105": "H100 1.67, C119 2.15, C120 2.16, C116 2.19, C109 2.21, C117 2.27, C118 2.29, C108 2.31, Si76 2.35", "C106": "H111 1.08, C110 1.37, C107 1.43", "C107": "H112 1.08, C108 1.39, C106 1.43", "C108": "H113 1.08, C107 1.39, C109 1.47, Ru105 2.31", "C109": "H114 1.09, C108 1.47, C110 1.48, Ru105 2.21", "C110": "H115 1.08, C106 1.37, C109 1.48"}, "bader_charges_e": {"Si76": 2.54, "H100": 0.0, "Ru105": 0.29, "C106": -0.02, "C107": -0.03, "C108": -0.15, "C109": -0.11, "C110": -0.04}, "gap_eV": {"r²SCAN+rVV10": 1.43, "HSE06-D3(BJ)": 2.23}, "dipole_e_Å": 0.7}, {"state": "the path's end", "is": "a minimum", "energy_eV": 1.75, "lengths_Å": {"H100–C109": 1.18, "Ru105–Si76": 2.38, "Si76–H100": 2.95, "Ru105–C106": 3.79, "Ru105–C107": 3.25, "Ru105–C108": 2.23, "Ru105–C109": 2.35, "Ru105–C110": 3.37}, "bonded_neighbours_Å": {"Si76": "O52 1.66, O70 1.66, O65 1.67, Ru105 2.38", "H100": "C109 1.18, Ru105 1.85", "Ru105": "H100 1.85, C119 2.14, C116 2.14, C120 2.15, C117 2.20, C108 2.23, C118 2.25, C109 2.35, Si76 2.38", "C106": "H111 1.08, C110 1.36, C107 1.44", "C107": "H112 1.08, C108 1.37, C106 1.44", "C108": "H113 1.09, C107 1.37, C109 1.49, Ru105 2.23", "C109": "H114 1.09, H100 1.18, C110 1.49, C108 1.49, Ru105 2.35", "C110": "H115 1.08, C106 1.36, C109 1.49"}, "bader_charges_e": {"Si76": 2.42, "H100": 0.01, "Ru105": 0.34, "C106": -0.02, "C107": -0.02, "C108": -0.16, "C109": -0.06, "C110": -0.04}, "gap_eV": {"r²SCAN+rVV10": 1.52, "HSE06-D3(BJ)": 2.34}, "dipole_e_Å": 0.72, "other_bonds_since_the_reactants": "H100–Ru105 formed"}, {"state": "the surface after the step", "is": "a minimum", "lengths_Å": {"Ru105–Si76": 2.32}, "bonded_neighbours_Å": {"Si76": "O70 1.65, O52 1.67, O65 1.68, Ru105 2.32", "Ru105": "C116 2.12, C120 2.12, C119 2.15, C117 2.17, C118 2.27, Si76 2.32, O72 2.36"}, "bader_charges_e": {"Si76": 2.45, "Ru105": 0.32}, "gap_eV": {"r²SCAN+rVV10": 2.31, "HSE06-D3(BJ)": 3.48}, "band_edges_from_the_vacuum_eV": {"r²SCAN+rVV10": {"highest_filled": -4.51, "lowest_empty": -2.2}, "HSE06-D3(BJ)": {"highest_filled": -5.09, "lowest_empty": -1.61}}, "dipole_e_Å": 0.27, "other_bonds_since_the_reactants": "O72–Ru105 formed"}, {"state": "the leaving gas", "is": "a molecule of C₅H₆", "lengths_Å": {"H100–C109": 1.1}, "bonded_neighbours_Å": {"H100": "C109 1.10", "C106": "H111 1.08, C110 1.35, C107 1.46", "C107": "H112 1.08, C108 1.35, C106 1.46", "C108": "H113 1.08, C107 1.35, C109 1.50", "C109": "H114 1.10, H100 1.10, C110 1.50, C108 1.50", "C110": "H115 1.08, C106 1.35, C109 1.50"}, "bader_charges_e": {"H100": 0.03, "C106": -0.04, "C107": -0.04, "C108": -0.05, "C109": 0.02, "C110": -0.05}, "homo_lumo_gap_eV": {"r²SCAN+rVV10": 4.15, "HSE06-D3(BJ)": 5.0}}, {"state": "the products together on the surface", "bonded_neighbours_Å": {"Si76": "O70 1.66, O52 1.67, O65 1.67, Ru105 2.39", "H100": "C109 1.14", "Ru105": "8 C at 2.06 to 2.50, Si76 2.39", "C106": "H111 1.08, C110 1.42, C107 1.48, Ru105 2.21", "C107": "H112 1.08, C108 1.34, C106 1.48", "C108": "H113 1.08, C107 1.34, C109 1.51", "C109": "H114 1.09, H100 1.14, C108 1.51, C110 1.53, Ru105 2.50", "C110": "H115 1.08, C106 1.42, C109 1.53, Ru105 2.06"}, "bader_charges_e": {"Si76": 2.5, "H100": -0.02, "Ru105": 0.4, "C106": -0.1, "C107": -0.03, "C108": -0.05, "C109": -0.03, "C110": -0.15}, "gap_eV": {"r²SCAN+rVV10": 2.12, "HSE06-D3(BJ)": 3.15}, "dipole_e_Å": 0.64}], "vibrations_at_its_top": {"method": "r²SCAN+rVV10, harmonic, with imaginary wavenumbers written as negative", "moving_atoms": "C10H11Ru", "zero_point_energy_less_the_reactants_eV": -0.06, "wavenumbers_per_cm": [3235, 3231, 3229, 3218, 3217, 3216, 3205, 3204, 3202, 3192, 2014, 1498, 1433, 1422, 1414, 1373, 1364, 1361, 1359, 1274, 1269, 1126, 1116, 1069, 1064, 1064, 1060, 1021, 1013, 996, 985, 902, 898, 885, 879, 864, 846, 843, 839, 827, 820, 818, 806, 790, 776, 765, 721, 637, 597, 586, 575, 451, 424, 406, 277, 226, 159, 113, 77, 69, 61, 45, 37, 28, 18, -201]}, "positions_Å": {"saddle 1": "O52 13.08 2.10 11.28; O65 10.98 0.62 11.93; O70 13.39 -0.35 12.25; Si76 12.50 1.00 12.34; H100 12.63 1.55 13.72; Ru105 12.31 1.29 15.80; C106 10.91 2.97 17.64; C107 9.96 2.06 17.22; C108 10.02 1.98 15.77; C109 10.94 2.97 15.34; C110 11.61 3.48 16.48; H111 11.14 3.22 18.67; H112 9.32 1.47 17.85; H113 9.31 1.45 15.15; H114 11.12 3.26 14.32; H115 12.33 4.28 16.48; C116 12.95 -0.77 15.66; C117 12.30 -0.50 16.90; C118 13.05 0.53 17.59; C119 14.17 0.89 16.76; C120 14.08 0.12 15.57; H121 12.64 -1.48 14.91; H122 11.40 -0.97 17.26; H123 12.81 0.94 18.56; H124 14.92 1.63 16.98; H125 14.75 0.19 14.72", "the surface after the step": "O52 13.46 1.75 11.04; O65 11.13 0.47 11.32; O70 13.29 -0.43 12.45; O72 9.87 2.64 12.25; Si76 12.48 0.98 12.16; Ru105 11.73 2.56 13.69; C116 11.35 1.20 15.27; C117 10.52 2.36 15.48; C118 11.34 3.49 15.72; C119 12.70 3.05 15.54; C120 12.71 1.64 15.33; H121 10.99 0.19 15.14; H122 9.44 2.36 15.45; H123 11.01 4.49 15.95; H124 13.58 3.67 15.62; H125 13.59 1.02 15.25"}}], "other_sorts_that_were_searched": [{"sort": "scission of its Ru–C₅H₅ bond", "equation": "RuCp₂ → Ru(C₅H₅)* + C₅H₅*", "outcome": "The potential ranked it behind those above, so DFT didn't follow it."}], "rates": {"about": "Rates are by transition-state theory, from each named method's energies on r²SCAN+rVV10's structures, with a value for each temperature. The spread is the range of the methods' logarithms. rev-vdW-DF2 and optB88-vdW are close kin, so their agreement shows little. Gases are ideal, with their translation, rigid rotation, symmetry number and spin. Calculated vibrations are r²SCAN+rVV10's harmonic ones, of the whole molecule and of the surface's light atoms that it engages. A small imaginary one counts as real, and any under 50 cm⁻¹ is raised to that. Every site is taken to cover 0.2 nm², to match the calculated one, to ignore its neighbours and to trap each molecule that strikes it while it's empty. Desorption follows from that by detailed balance. “At once” marks a constant over kT/h, about 10¹³ s⁻¹, where this theory fails and no spread is given. A reaction's rate is how fast an unreacted site is converted for good, if that were its only reaction. A product can fall back until its by-product leaves, or until a further step uses it up, which is assumed to take a second. Only the time that a site spends unreacted is counted, so a rate can exceed that step's. The rate includes the wait for a molecule, so it can't exceed the collisions, and methods that all reach that limit may still differ on the barrier. Tunnelling, other conformers and a weakly bound molecule's free gliding are left out, so the spread isn't the whole error. These are single steps on an ideal face, and not rates of growth.", "celsius": [150, 250, 350, 450], "gas_pressure_Pa": 10, "log10_collisions_with_a_site_per_second": [4.2, 4.2, 4.1, 4.1], "the_whole_molecule": {"vibrations": "calculated", "entropy_of_adsorption_J_per_mol_K_at_250_C_and_1_bar": -159, "desorption": {"log10_prefactor_per_second_at_250_C": 16.3, "arrhenius_activation_energy_eV_at_250_C": {"r²SCAN+rVV10": 0.37, "optB88-vdW": 0.49, "HSE06-D3(BJ)": 0.46, "ωB97M-V": 0.44}, "log10_rate_constant_per_second": {"r²SCAN+rVV10": [11.9, 12.7, "at once", "at once"], "rev-vdW-DF2": [12.6, "at once", "at once", "at once"], "optB88-vdW": [10.4, 11.6, 12.3, 12.8], "HSE06-D3(BJ)": [10.7, 11.8, 12.5, 13.0], "ωB97M-V": [11.0, 12.0, 12.7, 13.2], "spread": [2.2, null, null, null]}}, "log10_share_of_sites_taken_if_it_did_not_react": {"r²SCAN+rVV10": [-7.7, -8.6, -9.2, -9.6], "rev-vdW-DF2": [-8.4, -9.1, -9.6, -10.0], "optB88-vdW": [-6.2, -7.4, -8.2, -8.7], "HSE06-D3(BJ)": [-6.5, -7.6, -8.4, -8.9], "ωB97M-V": [-6.8, -7.8, -8.6, -9.0], "spread": [2.2, 1.7, 1.4, 1.3]}}, "reactions": [{"equation": "Si–H* + RuCp₂ → Si–Ru(C₅H₅)* + CpH", "vibrations": "calculated", "over_its_transition_state_from_the_bound_molecule": {"log10_prefactor_per_second_at_250_C": 13.5, "arrhenius_activation_energy_eV_at_250_C": {"r²SCAN+rVV10": 2.38, "rev-vdW-DF2": 2.28, "optB88-vdW": 2.21, "HSE06-D3(BJ)": 2.45, "ωB97M-V": 2.69}, "log10_rate_constant_per_second": {"r²SCAN+rVV10": [-14.8, -9.4, -5.7, -3.1], "rev-vdW-DF2": [-13.6, -8.5, -4.9, -2.4], "optB88-vdW": [-12.8, -7.8, -4.3, -1.9], "HSE06-D3(BJ)": [-15.7, -10.1, -6.3, -3.6], "ωB97M-V": [-18.5, -12.4, -8.2, -5.2], "spread": [5.7, 4.6, 3.9, 3.3]}}, "log10_reverse_rate_constant_per_second": {"r²SCAN+rVV10": [7.4, 8.7, 9.5, 10.1], "rev-vdW-DF2": [8.5, 9.6, 10.3, 10.8], "optB88-vdW": [8.8, 9.7, 10.4, 10.9], "HSE06-D3(BJ)": [8.0, 9.1, 9.9, 10.5], "ωB97M-V": [5.9, 7.4, 8.5, 9.2], "spread": [2.9, 2.3, 1.9, 1.7]}, "desorption_of_its_by_product": {"log10_prefactor_per_second_at_250_C": 17.8, "arrhenius_activation_energy_eV_at_250_C": {"r²SCAN+rVV10": 1.01, "rev-vdW-DF2": 0.9, "optB88-vdW": 0.96, "HSE06-D3(BJ)": 0.95, "ωB97M-V": 0.8}, "log10_rate_constant_per_second": {"r²SCAN+rVV10": [5.7, 8.1, 9.6, 10.7], "rev-vdW-DF2": [7.0, 9.1, 10.5, 11.5], "optB88-vdW": [6.3, 8.5, 10.0, 11.0], "HSE06-D3(BJ)": [6.5, 8.7, 10.1, 11.2], "ωB97M-V": [8.3, 10.1, 11.4, 12.2], "spread": [2.6, 2.0, 1.8, 1.5]}}, "log10_chance_that_a_colliding_molecule_reacts_before_it_leaves": {"r²SCAN+rVV10": [-28.4, -22.9, -19.3, -16.8], "rev-vdW-DF2": [-27.7, -22.3, -18.9, -16.5], "optB88-vdW": [-25.7, -20.6, -17.2, -14.9], "HSE06-D3(BJ)": [-27.9, -22.5, -19.0, -16.6], "ωB97M-V": [-29.5, -24.4, -20.9, -18.4], "spread": [3.8, 3.8, 3.7, 3.5]}, "log10_rate_per_site_per_second": {"r²SCAN+rVV10": [-24.2, -18.7, -15.2, -12.7], "rev-vdW-DF2": [-23.5, -18.2, -14.8, -12.4], "optB88-vdW": [-21.5, -16.4, -13.1, -10.8], "HSE06-D3(BJ)": [-23.7, -18.3, -14.9, -12.5], "ωB97M-V": [-25.3, -20.3, -16.8, -14.3], "spread": [3.8, 3.9, 3.7, 3.5]}}]}, "run_times": ["placing of the adsorbate's starts, by geometry alone: 6 s on 4 vCPUs (AMD EPYC).", "relaxations with a learned potential, and not DFT, 2 runs (125 atoms): 2 to 63 s each on one shared H100.", "anneals by molecular dynamics, and relaxations with a learned potential, and not DFT, 3 runs (114 to 125 atoms): 35 to 75 s each on one shared H100.", "search for poses with the learned potential PET-MAD-S 1.6.0 and D3 (125 atoms): 1,931 s on 16 vCPUs (AMD EPYC).", "r²SCAN+rVV10 relaxation, with the learned potential PET-MAD choosing the steps, 13 runs (104 to 125 atoms): 33 to 486 s each on 16 vCPUs (AMD EPYC, Intel Xeon).", "r²SCAN+rVV10 single point, with a search for lower electronic states, 19 runs (104 to 125 atoms): 52 to 388 s each on 16 vCPUs (AMD EPYC, Intel Xeon).", "r²SCAN+rVV10 relaxation of a molecule in the DFT code, with the learned potential PET-MAD choosing the steps, 3 runs (11 to 21 atoms): 27 to 31 s each on 8 vCPUs (AMD EPYC, Intel Xeon).", "r²SCAN+rVV10 single point of a molecule in the DFT code, with a search for lower electronic states, 3 runs (11 to 21 atoms): 46 to 63 s each on 8 vCPUs (AMD EPYC, Intel Xeon).", "search for the step's paths with the learned potential PET-MAD and D3(BJ), 2 runs (125 atoms): 6,694 to 21,488 s each on 16 vCPUs (AMD EPYC).", "first guesses at the step's saddles with the learned potential PET-MAD and D3(BJ), 2 runs (125 atoms): 360 to 604 s each on 16 vCPUs (AMD EPYC).", "searches for saddles and their ends with a learned potential, and not DFT, 6 runs (125 atoms): 21 to 679 s each on one shared H100.", "turning groups about their bonds, with no energies, 2 runs: 3 s each on 4 vCPUs (AMD EPYC).", "checks of the proposed structures with the learned potential PET-MAD and D3(BJ), 2 runs (125 atoms): 224 to 415 s each on 8 vCPUs (AMD EPYC).", "r²SCAN+rVV10 search for saddles and their ends in the DFT code, with the learned potential PET-MAD choosing the steps (125 atoms): 761 s on 32 vCPUs (AMD EPYC).", "r²SCAN+rVV10 search for saddles and their ends in the DFT code, with the learned potential PET-MAD choosing the steps, 3 runs (125 atoms): 2,414 to 2,566 s each on 16 vCPUs (Intel Xeon).", "rev-vdW-DF2 single point of a molecule in the DFT code, with a search for lower electronic states, 3 runs (11 to 21 atoms): 23 to 31 s each on 8 vCPUs (AMD EPYC, Intel Xeon).", "optB88-vdW single point of a molecule in the DFT code, with a search for lower electronic states, 3 runs (11 to 21 atoms): 19 to 33 s each on 8 vCPUs (AMD EPYC, Intel Xeon).", "HSE06-D3(BJ) single point of a molecule in the DFT code, with a search for lower electronic states (21 atoms): 12 s on one H200.", "ωB97M-V single point of a molecule in the DFT code, with a search for lower electronic states (21 atoms): 16 s on one H200.", "HSE06-D3(BJ) single point of a molecule in the DFT code, with a search for lower electronic states, 2 runs (11 atoms): 31 to 35 s each on 8 vCPUs (AMD EPYC, Intel Xeon).", "ωB97M-V single point of a molecule in the DFT code, with a search for lower electronic states, 2 runs (11 atoms): 89 to 99 s each on 8 vCPUs (AMD EPYC, Intel Xeon).", "rev-vdW-DF2 single point, with a search for lower electronic states, 3 runs (104 to 125 atoms): 46 to 132 s each on 16 vCPUs (AMD EPYC, Intel Xeon).", "optB88-vdW single point, with a search for lower electronic states, 3 runs (104 to 125 atoms): 45 to 141 s each on 16 vCPUs (AMD EPYC, Intel Xeon).", "HSE06-D3(BJ) single point, with a search for lower electronic states, 3 runs (104 to 125 atoms): 247 to 314 s each on 16 vCPUs (AMD EPYC, Intel Xeon).", "ωB97M-V single point, with a search for lower electronic states, 3 runs (104 to 125 atoms): 903 to 1,683 s each on 16 vCPUs (AMD EPYC, Intel Xeon).", "rev-vdW-DF2 single points on 5 structures in the DFT code, with a search for lower electronic states, 2 runs (125 atoms): 375 to 659 s each on 16 vCPUs (AMD EPYC, Intel Xeon).", "optB88-vdW single points on 5 structures in the DFT code, with a search for lower electronic states, 2 runs (125 atoms): 328 to 602 s each on 16 vCPUs (AMD EPYC).", "HSE06-D3(BJ) single points on 5 structures in the DFT code, with a search for lower electronic states, 2 runs (125 atoms): 1,546 to 1,795 s each on 16 vCPUs (AMD EPYC, Intel Xeon).", "a run of the DFT code that needed more memory, 2 runs (114 to 125 atoms): 419 to 3,655 s each on 16 vCPUs (AMD EPYC, Intel Xeon).", "ωB97M-V single points on 5 structures in the DFT code, with a search for lower electronic states, 2 runs (125 atoms): 3,832 to 11,637 s each on 32 vCPUs (AMD EPYC, Intel Xeon).", "r²SCAN+rVV10 force constants by finite differences in the DFT code, 12 runs (104 to 125 atoms): 150 to 2,419 s each on 16 vCPUs (AMD EPYC, Intel Xeon).", "r²SCAN+rVV10 force constants by finite differences in the DFT code, 2 runs (11 to 21 atoms): 317 to 819 s each on 8 vCPUs (AMD EPYC)."]}